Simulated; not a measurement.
{"formula": "ScNi6Sn6", "space_group": "P6/mmm", "property": "orbital make-up of the electronic states", "method": {"name": "r²SCAN, with Löwdin's projections of the states", "program": "our DFT code", "known_error": "In our tests on 61 crystals, our DFT code and VASP agreed within 0.05 eV on a centre and 1 point on a share nine times in ten, but another choice of orbitals often changes a share by 10 to 60% of itself, and typically moves a centre by 0.1 eV, or by 0.3 for an early metal's d and 0.7 for a metal's p."}, "notes": ["Our DFT code projects the states on free atoms' orbitals, made orthogonal by Löwdin's method, and our own script averages over energy, so counts and shares are approximate.", "A shell's centre is the mean energy of the middle 80% of its filled states, over all its element's atoms, and its marks are the means around their 10% and 90% points. Its count includes its share of the bonds, so a formally empty shell has one too.", "Energies are from the Fermi level, and states are counted down to −12 eV, or −17 for Sc 3d, Sn 5s and Sn 5p. A shell may have gaps between its marks, so its centre is a mean and needn't be a level. Weight in a distant band can pull a mark far out, and the centre too.", "Densities of states are of both spins, and are converged to about 5%, except beside narrow peaks and in dips. Those at the Fermi level are averaged over about 0.1 eV, so beside a steep edge they take in its tail.", "The rest of the states lies in shells that aren't named, such as most elements' outer s, or in no orbital, as between the atoms. Most metals' empty p shells aren't projected on, so their neighbours' counts and shares take in part of that weight.", "The d shell of Sc is wide enough to take in part of the neighbours' states, so its weight in the filled states and at the Fermi level can be too high.", "These states are calculated without spin–orbit coupling, which would split Sn 5p.", "The remaining notes are on the crystal's structure and ground state.", "r²SCAN puts grey tin, the reference for Sn, about 0.1 eV per atom too far below white tin, the metal (against the real difference in Mehl et al., arXiv:2010.07168). So a metal's formation energy can be about 0.1 eV too high for each Sn atom, as our fit to measured intermetallics also finds, with a wide scatter. That changes its energy above the hull only where elemental Sn is a competing phase."], "values": {"filled_shells": {"Sc 3d": {"electrons_per_atom": 2.0, "centre_eV": -2.21, "lower_mark_eV": -6.6, "upper_mark_eV": -0.2}, "Ni 3d": {"electrons_per_atom": 9.0, "centre_eV": -1.96, "lower_mark_eV": -3.4, "upper_mark_eV": -0.8}, "Sn 5s": {"electrons_per_atom": 1.4, "centre_eV": -8.01, "lower_mark_eV": -10.9, "upper_mark_eV": -3.4}, "Sn 5p": {"electrons_per_atom": 2.9, "centre_eV": -3.96, "lower_mark_eV": -8.2, "upper_mark_eV": -1.2}}, "states_at_the_fermi_level_per_eV_per_atom": 0.41, "mean_states_per_eV_per_atom_in_ranges_from_the_fermi_level": {"−1.5 to 0 eV": 1.2, "−0.3 to 0 eV": 0.66, "0 to 0.3 eV": 0.55, "0 to 1.5 eV": 0.39}, "shares_at_the_fermi_level_percent": {"Ni 3d": 55, "Sn 5p": 23, "Sc 3d": 15, "Sn 5s": 3, "the rest": 4}, "states_at_the_fermi_level_per_eV_per_atom_of_its_element": {"Sc 3d": 0.82, "Ni 3d": 0.49, "Sn 5s": 0.027, "Sn 5p": 0.21}}, "structure": {"cell": {"a": 5.358, "c": 8.477}, "sites": [["Sc", "1a", 0, 0, 0], ["Ni", "6i", 0.5, 0, 0.2475], ["Sn", "2c", "1/3", "2/3", 0], ["Sn", "2d", "1/3", "2/3", 0.5], ["Sn", "2e", 0, 0, 0.3312]], "relaxed_in": "r²SCAN", "starting_structure": "a guess, made by putting other elements into another crystal's structure, and relaxing or resizing it with learned potentials"}, "ground_state": {"method": "r²SCAN", "program": "our DFT code", "energy_above_hull_meV_per_atom": 69, "magnetic_order": "none"}, "notes_on_the_results": {"notes": ["Within 1.5 eV of the Fermi level the density of states, per eV and atom and averaged over about 0.1 eV, is highest (2.98) at −1.35 eV. It stays above half of that from −1.58 to −1.07 eV, which reaches beyond those 1.5 eV. Within 1.5 eV of the Fermi level it is lowest (0.18) at +0.80 eV."]}, "run_times": {"this_property": ["Our DFT code, r²SCAN single point with density of states (13 atoms, 320 k-points, 1,568-point k-mesh for the density of states): 35 s on 16 vCPUs (Intel Xeon)."]}}